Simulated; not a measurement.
{"formula": "Ca5Ag2Sb", "space_group": "I4/mcm", "property": "orbital make-up of the electronic states", "method": {"name": "r²SCAN, with Löwdin's projections of the states", "program": "our DFT code", "known_error": "In our tests on 61 crystals, our DFT code and VASP agreed within 0.05 eV on a centre and 1 point on a share nine times in ten, but another choice of orbitals often changes a share by 10 to 60% of itself, and typically moves a centre by 0.1 eV, or by 0.3 for an early metal's d and 0.7 for a metal's p."}, "notes": ["Our DFT code projects the states on free atoms' orbitals, made orthogonal by Löwdin's method, and our own script averages over energy, so counts and shares are approximate.", "A shell's centre is the mean energy of the middle 80% of its filled states, over all its element's atoms, and its marks are the means around their 10% and 90% points. Its count includes its share of the bonds, so a formally empty shell has one too.", "Energies are from the Fermi level, and states are counted down to −12 eV, or −17 for Sb 5s and Sb 5p. A shell may have gaps between its marks, so its centre is a mean and needn't be a level. Weight in a distant band can pull a mark far out, and the centre too.", "Densities of states are of both spins, and are converged to about 5%, except beside narrow peaks and in dips. Those at the Fermi level are averaged over about 0.1 eV, so beside a steep edge they take in its tail.", "The rest of the states lies in shells that aren't named, such as most elements' outer s, or in no orbital, as between the atoms. Most metals' empty p shells aren't projected on, so their neighbours' counts and shares take in part of that weight.", "The empty d shell of Ca is projected on for the shares, and not for the counts.", "The d shell of Ca is wide enough to take in part of the neighbours' states, so its weight at the Fermi level can be too high.", "These states are calculated without spin–orbit coupling, which would split Sb 5p."], "caution": "The crystal's structure or ground state is in some doubt; see the notes after the results.", "values": {"filled_shells": {"Ag 4d": {"electrons_per_atom": 9.9, "centre_eV": -5.22, "lower_mark_eV": -5.7, "upper_mark_eV": -4.8}, "Sb 5s": {"electrons_per_atom": 1.8, "centre_eV": -9.58, "lower_mark_eV": -9.7, "upper_mark_eV": -7.3}, "Sb 5p": {"electrons_per_atom": 4.9, "centre_eV": -2.77, "lower_mark_eV": -3.6, "upper_mark_eV": -1.4}}, "states_at_the_fermi_level_per_eV_per_atom": 0.49, "mean_states_per_eV_per_atom_in_ranges_from_the_fermi_level": {"−1.5 to 0 eV": 0.41, "−0.3 to 0 eV": 0.36, "0 to 0.3 eV": 0.85, "0 to 1.5 eV": 0.91}, "shares_at_the_fermi_level_percent": {"Ca 3d": 59, "Sb 5p": 3, "Ag 4d": 1, "the rest": 36}, "states_at_the_fermi_level_per_eV_per_atom_of_its_element": {"Ca 3d": 0.46, "Ag 4d": 0.022, "Sb 5s": 0.008, "Sb 5p": 0.11}}, "structure": {"cell": {"a": 8.012, "c": 14.827}, "sites": [["Ca", "4c", 0, 0, 0], ["Ca", "16l", 0.1694, 0.6694, 0.1431], ["Ag", "8h", 0.3769, 0.8769, 0], ["Sb", "4a", 0, 0, 0.25]], "relaxed_in": "r²SCAN", "starting_structure": "a calculated one from the Alexandria database"}, "ground_state": {"method": "r²SCAN", "program": "our DFT code", "energy_above_hull_meV_per_atom": 35, "magnetic_order": "ferromagnetic"}, "notes_on_the_results": {"notes": ["Within 1.5 eV of the Fermi level the density of states, per eV and atom and averaged over about 0.1 eV, is highest (1.32) at +1.40 eV. Within 1.5 eV of the Fermi level it is lowest (0.064) at the lower end of that range.", "The remaining notes are on the crystal's structure and ground state.", "DFT often gives a metal weak moments that the real one lacks, so this one's may not be real."]}, "run_times": {"this_property": ["Our DFT code, r²SCAN single point with density of states, 2 runs (16 atoms, 5×5×5 k-mesh, 10×10×10 k-mesh for the density of states, spin-polarised): 98 s to 2.5 min each on 16 vCPUs.", "Of these, the runs added for the analysis of the shells (methods run: r²SCAN) used 26 vCPU-minutes.", "Of these, the runs added for the analysis of the Fermi level (methods run: r²SCAN) used 39 vCPU-minutes.", "A calculation may also rest on runs that weren't added for it."]}}